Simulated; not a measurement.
{"formula": "MgSiO3", "space_group": "Pbca", "property": "point defect", "of": {"defect": "interstitial Mg"}, "method": {"name": "HSE06 supercell at one k-point, with the atoms held where r²SCAN left them after a search in PBEsol, and corrected for its size", "program": "VASP 6.6.1, with our DFT code for the band gap and the permittivities, and pydefect 0.10.1 for the correction", "known_error": "This sort of defect wasn't checked systematically, but donors' levels deeper than 0.1 eV were 0.3 eV from measured ones on average, and anion vacancies' 0.5 eV."}, "notes": ["Charges from +2 to 0 were calculated, in a supercell of 160 atoms whose images lie 10.2 Å apart. There, at one mean-value k-point, away from Γ, VASP relaxed six defect structures with PBEsol, and then, with r²SCAN, the best at each charge that the defect held. A relaxation stops, often at its first step in the second functional, once it is predicted to gain under 4 meV more in the first or 8 meV in the second, and that gain is counted. One that runs out of steps may have up to 50 meV left. The size correction (after Kumagai and Oba) uses a static permittivity of 6.5 to 7.3 by axis.", "Only its likeliest places were calculated, so a lower one may have been missed. Only the nearest neighbours are listed, so longer bonds may be left out.", "The remaining notes are on the crystal's structure and ground state.", "The gap in r²SCAN is typically 20 to 30% too narrow, by our tests."], "caution": "Some of these results are doubtful; see the notes after them.", "values": {"host_band_gap_eV": 6.76, "stable_charges": null, "transition_levels": [{"charges": "+2/+1", "above_valence_band_eV": null, "below_conduction_band_eV": null}, {"charges": "+1/0", "above_valence_band_eV": null, "below_conduction_band_eV": null}]}, "structure": {"cell": {"a": 5.174, "b": 18.238, "c": 8.811}, "sites": [["Mg", "8c", 0.1359, 0.1241, 0.1543], ["Mg", "8c", 0.143, 0.1232, 0.5128], ["Si", "8c", 0.0497, 0.7284, 0.6582], ["Si", "8c", 0.2004, 0.0265, 0.8373], ["O", "8c", 0.0327, 0.6833, 0.1596], ["O", "8c", 0.0412, 0.6889, 0.4973], ["O", "8c", 0.1062, 0.5525, 0.6939], ["O", "8c", 0.1674, 0.1969, 0.7213], ["O", "8c", 0.1882, 0.5674, 0.9827], ["O", "8c", 0.1987, 0.5623, 0.3402]], "relaxed_in": "r²SCAN", "starting_structure": "a measured one from the Crystallography Open Database"}, "ground_state": {"method": "r²SCAN", "program": "our DFT code", "energy_above_hull_meV_per_atom": 0, "magnetic_order": "none"}, "notes_on_the_results": {"notes": ["VASP then ran HSE06 on two of the defect's structures and on the perfect cell, with the atoms held. Those are the states that were stable in r²SCAN or might become so, and the hybrid hasn't tested any other charge. The valence-band top is the perfect cell's highest level, moved by r²SCAN's step from its k-point to the true top, and the gap of 6.8 eV is HSE06's by our DFT code.", "As the Fermi level rises through the gap, the defect's charge seems to go from +2 to +1, then 0. (+2/+1) isn't settled: at a charge of +1, the study in r²SCAN, with self-interaction taken out, traps its electron, and the hybrid binds it less than that study does, and by under 0.6 eV if at all, on a structure from that study. (+1/0) isn't settled: at a charge of +1, the study in r²SCAN, with self-interaction taken out, traps its electron, and the hybrid binds it less than that study does, and by under 0.6 eV if at all, on a structure from that study. It isn't known whether the defect can turn negative.", "Counting from the valence-band top, the study from r²SCAN's energies, in the same gap, has (+2/+1) at 5.27 eV; (+1/0) not settled. That study's energy at a charge of +1 isn't plain r²SCAN's, whose self-interaction tends to spread a carrier. The trapped electron's energy is taken from its orbital, as calculated in the same structure without that carrier. Not all of that study's levels are settled.", "At a charge of +2, it has 6 O at 2.05 to 2.13 Å, and one Mg atom has moved 0.8 Å away from it.", "With self-interaction taken out, the study in r²SCAN traps an electron 1.50 eV from the conduction-band bottom, at a charge of +1. Methods can differ by half an eV or more on such a carrier, even on one structure.", "These further numbers aren't settled. A state at a charge of +1 isn't counted, since a carrier is bound less than in r²SCAN with its self-interaction taken out. If it is counted, then by HSE06's own states, at +2 and +1, (+2/+1) lies 0.55 eV below the conduction-band bottom.", "HSE06 often makes so wide a gap too narrow, by a few tenths of an eV or, in the widest, by over 2 eV, so levels may lie further from one edge or both than is given, and one just inside the true gap may be missed.", "Another form of this crystal is 1 meV per atom lower, so this one may be unstable to a distortion that this supercell can't hold."]}, "run_times": {"this_property": ["Our DFT code, r²SCAN single point (80 atoms, 12 k-points): 13 s on 16 vCPUs (AMD EPYC).", "Our DFT code, HSE06 single point (80 atoms, 8 k-points): 2.8 min on 32 vCPUs (AMD EPYC).", "Our DFT code, r²SCAN single point with band energies (80 atoms, 24 k-points, bands at 4 k-points): 19 s on 16 vCPUs (AMD EPYC).", "Our DFT code, r²SCAN DFPT Γ-point phonons, permittivity and Born charges with their ground state (80 atoms, 12 k-points, further k-points of its own for the field's response): 6.1 min on 16 vCPUs (AMD EPYC).", "pydefect, finite-size charge corrections, 16 runs: 2 to 8 s each on 4 vCPUs, summing to 55 s.", "Its runs, timed or not, include those on the perfect crystal, and the semilocal search for the defect's structures."]}}